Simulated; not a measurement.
{"formula": "Pt4Sb3As", "space_group": "P-6m2", "property": "relaxed structure and formation energy", "method": {"name": "r²SCAN", "program": "our DFT code", "known_error": "On compounds other than oxides and halides in our tests, it missed measured formation enthalpies by 0.06 eV per atom and volumes by 1.6% on average. Its competing phases and elements may have used any of our builds. Put on one zero, their energies agreed within 0.13 meV per atom in nine of ten, but about one magnetic run in fifty ended in another state."}, "notes": ["A learned potential took the relaxation's first steps, and DFT finished it. No distortion of lower symmetry was looked for, except any that an order of spins or orbitals brings, so the crystal may be unstable against one.", "The values with spin–orbit coupling rest on a further run, with no atom moved. All the others leave it out. In our tests on six compounds, our DFT code and VASP differed by 0.01 eV per atom on average in the coupling's effect on the formation energy.", "The hull is built from a list of measured and predicted phases of these elements, in the same method. Most of those were relaxed by a learned potential and then loosely by DFT, which in a few left the potential's cell as it was.", "In our tests the cohesive energies of 22 transition metals missed by 0.4 eV per atom on average, and a compound carries its elements' errors in proportion.", "The states at the Fermi level are averaged over about 0.1 eV.", "A label such as Pt1 counts that element's sites, in the structure's order.", "The formation energy is relative to fcc Pt, rhombohedral Sb and black As (not its usual form).", "Our list of phases has no other structure of this formula, so none was compared."], "structure": {"cell": {"a": 4.113, "c": 11.017}, "sites": [["Pt", "2g", 0, 0, 0.1264], ["Pt", "2g", 0, 0, 0.3786], ["Sb", "1c", "1/3", "2/3", 0], ["Sb", "2i", "2/3", "1/3", 0.2581], ["As", "1d", "1/3", "2/3", 0.5]], "relaxed_in": "r²SCAN", "before_relaxation": {"source": "a calculated one, made by putting other elements into a structure from the Materials Project or the Crystallography Open Database and relaxing it with the learned potential PET-OMat", "space_group": "P-6m2", "cell": {"a": 4.133, "c": 11.162}, "sites": [["Pt", "2g", 0, 0, 0.1271], ["Pt", "2g", 0, 0, 0.3796], ["Sb", "1c", "1/3", "2/3", 0], ["Sb", "2i", "2/3", "1/3", 0.2581], ["As", "1d", "1/3", "2/3", 0.5]]}}, "values": {"formation_energy_eV_per_atom": -0.37, "energy_above_hull_meV_per_atom": 83, "cohesive_energy_eV_per_atom": 4.52, "band_gap_eV": 0.0, "states_at_fermi_level_per_eV_per_atom": 0.47, "unenhanced_sommerfeld_coefficient_mJ_per_K2_per_mol_of_atoms": 1.1, "density_g_per_cm3": 12.56, "volume_Å3_per_atom": 20.17, "magnetic_order": "none", "formation_energy_with_spin_orbit_eV_per_atom": -0.334, "band_gap_with_spin_orbit_eV": 0.0, "states_at_fermi_level_with_spin_orbit_per_eV_per_atom": 0.49, "dimensions_of_bonding": 3, "is_polar": false, "nearest_neighbours_Å": {"Pt–Pt": 2.67, "Pt–Sb": 2.72, "Pt–As": 2.73}, "neighbours": {"Pt1": "6 Sb (3 at 2.75 and 3 at 2.78 Å) and 2 Pt at 2.78 Å", "Pt2": "2 Pt at 2.67 and 2.78 Å, 3 Sb at 2.72 Å and 3 As at 2.73 Å", "Sb1": "6 Pt at 2.75 Å", "Sb2": "6 Pt (3 at 2.72 and 3 at 2.78 Å)", "As": "6 Pt at 2.73 Å"}, "shortest_distances_of_other_pairs_Å": {"Sb–Sb": 3.7}, "lowest_mixture_of_other_formulas": [{"formula": "Pt3Sb2", "space_group": "R32", "share_of_atoms": 0.625, "formation_energy_eV_per_atom": -0.387, "structure_is_from": "our own calculations"}, {"formula": "PtAs2", "space_group": "Pa-3", "share_of_atoms": 0.188, "formation_energy_eV_per_atom": -0.592, "structure_is_from": "the Materials Project"}, {"formula": "PtSb2", "space_group": "Pa-3", "share_of_atoms": 0.188, "formation_energy_eV_per_atom": -0.53, "structure_is_from": "the Materials Project"}], "energy_above_that_mixture_meV_per_atom": 83}, "notes_on_the_results": {"notes": ["Through its 3 As, Pt2 shares a face with 1 Pt, and corners with 12 Pt (Pt–As–Pt 98 to 128°). That count leaves out Sb.", "No lower state came from starting with parallel spins."]}, "run_times": {"relaxation_and_ground_state": ["Our DFT code, r²SCAN single point, 5 runs (8 atoms): from 11 s (324 k-points, light settings) to 32 s (324 k-points, spin-polarised, light settings) on 4 vCPUs (Intel Xeon), summing to 95 s.", "Our DFT code, r²SCAN relaxation (8 atoms, 324 k-points, 4 steps): 19 s on 4 vCPUs (Intel Xeon).", "Our DFT code, r²SCAN single point with band energies (8 atoms, 400 k-points, bands at 128 k-points): 48 s on 4 vCPUs (Intel Xeon).", "Our DFT code, r²SCAN single point with density of states (8 atoms, 147 k-points, 1,176-point k-mesh for the density of states): 30 s on 4 vCPUs (Intel Xeon).", "Our DFT code, r²SCAN+SOC single point with density of states (8 atoms, 147 k-points, 1,176-point k-mesh for the density of states): 22 s on 16 vCPUs (Intel Xeon).", "Together these used 19 vCPU-minutes."]}}